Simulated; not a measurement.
{"formula": "AuAsS", "space_group": "Pca2_1", "property": "point defect", "of": {"defect": "O on S's site"}, "method": {"name": "HSE06 supercell at one k-point, with the atoms held where r²SCAN+rVV10 left them after a search in PBEsol, and corrected for its size", "program": "VASP 6.6.1, with our DFT code for the band gap and the permittivities, and pydefect 0.10.1 for the correction", "known_error": "This sort of defect wasn't checked systematically, but donors' levels deeper than 0.1 eV were 0.3 eV from measured ones on average, and anion vacancies' 0.5 eV."}, "notes": ["Charges from +2 to −2 were calculated, in a supercell of 48 atoms whose images lie 11.3 Å apart. There, at one mean-value k-point, away from Γ, VASP relaxed 16 defect structures with PBEsol, and then, with r²SCAN+rVV10, the best at each charge that the defect held. A relaxation stops, often at its first step in the second functional, once it is predicted to gain under 4 meV more in the first or 8 meV in the second, and that gain is counted. One that runs out of steps may have up to 50 meV left. The size correction (after Kumagai and Oba) uses a static permittivity of 9 to 21 by axis.", "VASP then ran HSE06 on three of the defect's structures and on the perfect cell, with the atoms held. Those are the states that were stable in r²SCAN or might become so, and the hybrid hasn't tested any other charge. The valence-band top is the perfect cell's highest level, moved by r²SCAN's step from its k-point to the true top, and the gap of 0.8 eV is HSE06's by our DFT code. These values leave out spin–orbit coupling, which hardly changes the ground state's gap.", "An electron that might trap itself beside it wasn't sought. Only the nearest neighbours are listed, so longer bonds may be left out."], "caution": "The crystal's structure or ground state is in some doubt; see the notes after the results.", "values": {"host_band_gap_eV": 0.84, "stable_charges": [0], "transition_levels": []}, "structure": {"cell": {"a": 7.948, "b": 5.825, "c": 5.666}, "sites": [["Au", "4a", 0.0016, 0.2494, 0], ["As", "4a", 0.0988, 0.1393, 0.4011], ["S", "4a", 0.0871, 0.6406, 0.1033]], "relaxed_in": "r²SCAN+rVV10", "starting_structure": "a calculated one from the Alexandria database"}, "ground_state": {"method": "r²SCAN+rVV10", "program": "our DFT code", "energy_above_hull_meV_per_atom": 5, "magnetic_order": "none"}, "notes_on_the_results": {"notes": ["The defect is neutral at every Fermi level, with no level found in the gap. No positive state was found to be stable in the gap. No negative state was found to be stable in the gap (though the crossing (0/−2) lies only 0.16 eV inside the conduction band).", "Counting from the valence-band top, the study from r²SCAN+rVV10's energies, in the same gap, has no level in the gap.", "At a charge of 0, it has 1 As at 1.81 Å and 2 Au at 2.29 Å, where S had 1 As at 2.27 Å and 2 Au at 2.44 Å, and lies 0.6 Å off the site.", "The remaining notes are on the crystal's structure and ground state.", "At its size, the gap in r²SCAN+rVV10 is typically 20 to 40% too narrow, by our tests, and can be under half the real one."]}, "run_times": {"this_property": ["Our DFT code, r²SCAN single point, 2 runs (12 atoms): 13 s (36 k-points) and 23 s (150 k-points) on 4 vCPUs (AMD EPYC).", "Our DFT code, r²SCAN single point with band energies (12 atoms, 96 k-points, bands at 116 k-points): 12 s on 16 vCPUs (AMD EPYC).", "Our DFT code, r²SCAN single point with band energies, 6 runs (12 atoms): from 18 s (96 k-points, bands at 10 k-points) to 25 s (96 k-points, bands at 22 k-points) on 4 vCPUs (AMD EPYC), summing to 2.0 min.", "Our DFT code, HSE06 single point with band energies (12 atoms, 64 k-points, bands at 4 k-points): 2.4 min on 16 vCPUs (AMD EPYC).", "Our DFT code, r²SCAN DFPT Γ-point phonons, permittivity and Born charges with their ground state (12 atoms, 96 k-points, further k-points of its own for the field's response): 2.0 min on 16 vCPUs (AMD EPYC).", "pydefect, finite-size charge corrections, 17 runs: 1 to 3 s each on 4 vCPUs, summing to 30 s.", "Its runs, timed or not, include those on the perfect crystal, and the semilocal search for the defect's structures."]}}